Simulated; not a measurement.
{"formula": "Cs3Y2BiSe6", "space_group": "C2/m", "property": "effective masses", "method": {"name": "r²SCAN+rVV10 without spin–orbit coupling or phonons, as the bare bands' conductivity masses, averaged over each edge's carriers at 300 K", "program": "The DFT code and BoltzTraP2 26.3.1", "known_error": "Without spin–orbit coupling, masses in compounds of Tl, Pb, Bi, Po or At can be far off, and in our tests on two lead chalcogenides were about four times the measured ones or more."}, "notes": ["A carrier's mass is the harmonic mean over directions.", "The distance to the next band is the least at one k-point, among the states within 0.1 eV of the edge.", "Spin–orbit coupling on its heavy atoms can change the masses markedly.", "Coordinates of k are in the reciprocal axes of the conventional cell.", "The remaining notes are on the crystal's structure and ground state.", "Without spin–orbit coupling, the gap in r²SCAN+rVV10 of a compound of Pb, Bi or Po can be far wider than the real one, as it is in PbTe and Bi₂Te₃.", "With spin–orbit coupling a gap in r²SCAN+rVV10 is usually too narrow, so it needn't be nearer the real one than the gap without."], "structure": {"cell": {"a": 7.367, "b": 12.755, "c": 8.659, "beta": 106.45}, "sites": [["Cs", "2a", 0, 0, 0], ["Cs", "4g", 0, 0.3359, 0], ["Y", "4h", 0, 0.1669, 0.5], ["Bi", "2d", 0, 0.5, 0.5], ["Se", "4i", 0.222, 0, 0.6882], ["Se", "8j", 0.2334, 0.3297, 0.6892]], "relaxed_in": "r²SCAN+rVV10", "starting_structure": "a calculated one from the Alexandria database"}, "values": {"electron_mass_mₑ": 0.58, "electron_masses_by_direction_mₑ": {"at 13° from the normal to the ab plane": 0.53, "along b": 0.57, "at 13° from a": 0.64}, "electron_density_of_states_mass_mₑ": 1.2, "effective_density_of_conduction_states_at_300_K_per_cm3": 3.3e+19, "conduction_bottom_at": "zone-boundary point k = (0, 1, 0)", "distance_to_the_next_conduction_band_eV": 0.4, "hole_mass_mₑ": 1.4, "hole_masses_by_direction_mₑ": {"at 2° from a": 0.96, "along b": 0.98, "at 2° from the normal to the ab plane": 7.8}, "hole_density_of_states_mass_mₑ": 5.2, "effective_density_of_valence_states_at_300_K_per_cm3": 3e+20, "valence_top_at": "near k = (0.17, 0.28, −0.27)", "distance_to_the_next_valence_band_eV": 0.12}, "ground_state": {"method": "r²SCAN+rVV10", "program": "dft", "energy_above_hull_meV_per_atom": 0, "magnetic_order": "none"}, "run_times": {"this_property": ["r²SCAN+rVV10 single point with band energies, 6 runs (12 atoms, 3×3×3 k-mesh): from 8 s (bands at 75 k-points) to 23 s (bands at 320 k-points) on 16 vCPUs (AMD EPYC), summing to 93 s.", "r²SCAN+rVV10 single point with band energies (12 atoms, 3×3×3 k-mesh, bands at 1 k-point): 18 s on 4 vCPUs (Intel Xeon).", "BoltzTraP2, band interpolation and Boltzmann transport (12 atoms, 7 bands, 621 irreducible k-points): 35 s on 4 vCPUs (AMD EPYC).", "Together these used 28 vCPU-minutes."]}}